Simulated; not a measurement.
{"formula": "YNiBi2", "space_group": "P4/nmm", "property": "optical response and colour of a metal", "method": {"name": "r²SCAN", "program": "dft", "known_error": "In our tests on 21 metals, its reflectance near 633 nm missed the measured one by 4 percentage points in the median, but by 19 to 28 in copper, TiN and AuAl₂, and in an earlier test by 38 in VN."}, "notes": ["The spectrum is that of independent particles, without local fields or spin–orbit coupling. The free electrons' damping isn't calculated, but taken as 0.1 eV. The transitions between bands are smeared by 0.1 eV, and their lifetimes, which would smooth peaks and dips, are left out.", "A reflectance is a flat surface's at normal incidence, and the colour is that of its mirror reflection in daylight. They and ε are means over polarisations. The film is free-standing and has that mean ε, and the sunlight is AM1.5G. The sphere is far smaller than the wavelength, and a value for a range is a mean over photon energy. The dip is the lowest clear local minimum from 390 to 750 nm, and its place is only rough.", "The lowest plasmon is taken as the first energy at which ε₁ rises through zero with an ε₂ under 2, or under 5 if that zero is sharp. The strongest peak of energy loss can lie far higher. Over 8 eV ε₁ often grazes zero, so the plasmon can be many eV wide, and another zero could have counted. Its energy hasn't been tested against measurement."], "structure": {"origin_choice": 2, "cell": {"a": 4.521, "c": 9.416}, "sites": [["Y", "2c", 0.25, 0.25, 0.2278], ["Ni", "2a", 0.75, 0.25, 0], ["Bi", "2b", 0.75, 0.25, 0.5], ["Bi", "2c", 0.25, 0.25, 0.8559]], "relaxed_in": "r²SCAN", "starting_structure": "a calculated one from the Alexandria database"}, "values": {"unscreened_plasma_energy_of_free_electrons_eV": 4.44, "least_unscreened_plasma_energy_over_polarisations_eV": 2.77, "polarisation_of_plasmon_and_onset": "across c", "lowest_plasmon_eV": 14.77, "interband_onset_eV": null, "reflectance_percent": {"450 nm": 48, "550 nm": 56, "633 nm": 48, "650 nm": 49}, "permittivity_at_633_nm": {"ε1": 2.2, "ε2": 13}, "dip_in_reflectance": {"wavelength_nm": 390, "reflectance_percent": 42}, "interband_ε2": {"0.5 eV": 106, "0.75 eV": 47, "1 eV": 26, "1.25 eV": 15, "1.5 eV": 12, "2 eV": 14, "3 eV": 10, "5 eV": 9.5}, "colour_CIELAB": {"L*": 78, "a*": -8, "b*": 5, "C*": 9}, "sunlight_absorbed_by_an_opaque_piece_percent": 39, "daylight_through_a_10_nm_film_percent": 28, "width_of_hyperbolic_range_eV": 0.0, "absorption_of_a_small_sphere_in_water_um2_per_um3": {"400 to 700 nm": 19, "700 to 1350 nm": 6.3}, "mean_interband_ε2_from_800_to_2500_nm": 35}, "ground_state": {"method": "r²SCAN", "program": "dft", "energy_above_hull_meV_per_atom": 63, "magnetic_order": "none"}, "notes_on_the_results": {"notes": ["The free electrons' plasma energy is 4.44 eV (5.1 across c and 2.8 along c). The plasmon is given for light polarised across c, where the crystal conducts best. That polarisation's ε₁ first rises through zero at 4.67 eV, but with an ε₂ of 8.9 that is too damped to count as a plasmon. The lowest zero that is sharp, or has little loss, is the plasmon at 14.77 eV.", "Up to 8 eV, the mean ε₂ of the transitions between bands has a local peak of 18 at 2.2 eV. For light polarised across c, the ε₂ of the transitions between bands is already over 1 at 0.3 eV, the lowest energy that is looked at, so no onset is given. A clear window, in which it stays under 1 just above the plasmon, is looked for only where the plasmon lies under 5 eV.", "At 633 nm, by axis, ε is −2.9 + 13i across c and 12 + 12i along c. Depending on the polarisation, it reflects 52% across c and 41% along c, a contrast of 11 points.", "Between 0.5 and 5 eV, a small sphere of it in water absorbs with its most prominent peak at 1.89 eV, where its cross-section for each volume is 13 μm² per μm³ and ε is −4.9 + 12i for the polarisation that absorbs most. By 5 eV that cross-section has risen further, to 53. The sphere's plasmon needs ε₁ near −3.5 and a small ε₂.", "From 1.36 eV to 3.83 eV, ε₁ is negative for one polarisation and positive for another. But to count as hyperbolic it has to be larger in size than ε₂ in both, and no such range is 0.05 eV wide. Within that stretch it comes nearest at 1.63 eV, where ε is −13 + 14i across c and 7.0 + 7.5i along c."]}, "run_times": {"this_property": ["r²SCAN single point with independent-particle optics (8 atoms, 294 k-points, 147-point k-mesh for the optics, 135 bands, k·p interpolation between the k-points): 62 s on 4 vCPUs (AMD EPYC)."]}}